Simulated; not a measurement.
{"material": "amorphous Al₇₄Si₂₁Sc₅ oxynitride with 14% N", "family": "amorphous high-κ oxides", "design": {"base": "Al", "second": "Sc", "second_percent": 5, "third": "Si", "third_percent": 21, "fourth": null, "fourth_percent": 0, "nitrogen": 14}, "nominal_atomic_percent": {"Al": 29.6, "N": 8.4, "O": 51.6, "Sc": 2.0, "Si": 8.4}, "method": "One cell of this glass, which learned potentials quenched from the melt and DFT then relaxed. One cell's values scatter about the glass's. Springs kept the hot anions from pairing. So fast a quench leaves more disorder than a real glass has, and the composition may really crystallise or unmix. VASP then calculated the cells in r²SCAN+rVV10 at one k-point, without spin. A cell counts as relaxed if no force is over 0.15 eV/Å. A learned potential proposes how the ions follow a strain or a field, and directions in which it slides are pinned. That can leave one cell's modulus a fifth too high. The moduli are Voigt's averages, an upper bound. Neighbours are counted within 1.32 times the cation's usual distance to its three nearest anions, and their means are over the cations. The mean bond length averages each kind of bond's median. The formation energy is from the elements' crystals and molecules, whose runs had their own cutoff and k-meshes, with no correction. The electrons' responses are plain r²SCAN's. The spectrum is of independent electrons on a finer mesh, with the empty bands raised by HSE06's shift. Tauc's line is fitted where α is 30,000 to 200,000 per cm, and no gap is given where it ends well below the cells' lowest transitions. The index is at 633 nm, from ε∞ in a finite field, with that spectrum's dispersion.", "check_against_measurements": {"summary": "Against measurements on dense films and bulk glasses of oxides and oxynitrides, this method's mean error, and its root-mean-square error in a change, were: density 1% low and 5% (45 cases); Young's modulus 18% low and 21% (29 cases); index 1% high and 3% (34 cases); dielectric constant κ 3% low and 37% (76 cases); Tauc gap 13% low and 23% (31 cases, and 1 with no value). Over amorphous materials of all sorts, they were 1% high and 2% for 50 bond lengths, and 1% high and 13% for 53 coordination numbers. No formation energy or thermal conductivity was compared.", "properties": {"density": {"bar": "met", "least_change_taken_as_resolved": "12%"}, "Young's modulus": {"bar": "missed, with an error in a change of 21% (23% among films), against a bar of 11% and 64% for predicting no change", "least_change_taken_as_resolved": "26%"}, "refractive index": {"bar": "missed, with an error in a change of 4.1% among films, against a bar of 3.5% and 19% for predicting no change", "least_change_taken_as_resolved": "7%"}, "dielectric constant κ": {"bar": "missed, with an error in a change of 37% (45% among films), against a bar of 15% and 90% for predicting no change", "least_change_taken_as_resolved": "57%"}, "Tauc gap": {"bar": "missed, with an error in a change of 23%, against a bar of 9% and 39% for predicting no change", "least_change_taken_as_resolved": "26%"}, "mean bond length": {"bar": "missed, with an error in a change of 2.7% among films, against a bar of 2% and 22% for predicting no change", "least_change_taken_as_resolved": "4%"}, "mean coordination number": {"bar": "missed, with an error in a change of 13% (15% among films), against a bar of 10% and 69% for predicting no change", "least_change_taken_as_resolved": "17%"}}}, "atoms_in_the_cell": {"Al": 31, "N": 9, "O": 54, "Sc": 2, "Si": 9}, "density_g_per_cm3": 3.095, "youngs_modulus_gpa": 157.679, "mean_coordination": 4.429, "mean_bond_length_angstrom": 1.811, "formation_energy_ev_per_atom": -2.883, "static_dielectric_constant": 9.221, "refractive_index": 1.735, "tauc_gap_ev": 5.689, "bulk_modulus_gpa": 121.599, "shear_modulus_gpa": 61.407, "electronic_dielectric_constant": 2.957, "hse06_gap_between_levels_at_gamma_ev": 4.544, "failures": [], "structure_from_the_learned_potential": {"cubic_cell_side_angstrom": 10.529, "positions_angstrom": {"Al": [[7.03, 9.369, 9.742], [7.961, 0.148, 7.34], [9.327, 0.586, 10.201], [9.794, 3.627, 0.53], [3.945, 1.121, 0.247], [0.479, 10.299, 7.686], [3.621, 3.966, 3.865], [1.61, 9.716, 0.062], [8.633, 5.873, 8.687], [7.666, 5.445, 0.706], [4.207, 9.226, 8.67], [9.789, 7.351, 2.1], [1.707, 7.429, 2.667], [7.239, 3.162, 7.212], [5.397, 6.13, 9.62], [8.843, 9.382, 5.134], [2.133, 4.714, 8.717], [1.578, 7.501, 8.014], [4.035, 5.675, 6.643], [4.723, 9.073, 1.267], [1.453, 2.043, 9.591], [2.566, 8.485, 5.747], [4.437, 7.111, 4.1], [1.868, 4.537, 1.283], [6.097, 9.162, 4.569], [4.815, 4.157, 1.02], [2.681, 10.233, 2.831], [2.77, 7.346, 0.103], [6.332, 7.721, 7.058], [6.969, 8.12, 2.308], [9.95, 4.009, 6.806]], "N": [[7.843, 0.355, 9.138], [2.505, 8.8, 1.481], [0.065, 9.805, 9.495], [10.474, 2.712, 5.666], [4.611, 5.358, 4.737], [5.238, 8.167, 2.91], [3.43, 4.142, 7.492], [9.408, 0.362, 4.231], [4.25, 0.276, 2.062]], "O": [[0.834, 4.275, 7.699], [3.604, 2.128, 9.289], [7.351, 6.199, 4.642], [3.805, 9.653, 6.948], [9.4, 0.259, 1.406], [2.503, 8.711, 9.251], [2.734, 6.935, 6.714], [4.452, 2.464, 3.724], [0.301, 6.289, 3.046], [7.111, 5.853, 9.561], [10.194, 2.18, 10.118], [6.549, 9.088, 0.884], [8.318, 8.122, 9.6], [1.76, 3.775, 10.191], [5.919, 8.743, 8.454], [2.04, 4.003, 4.583], [2.205, 6.331, 9.252], [8.574, 4.167, 7.86], [2.68, 7.498, 4.16], [9.545, 10.202, 6.763], [1.284, 8.919, 6.9], [3.464, 1.654, 6.133], [7.271, 9.339, 6.235], [7.991, 1.73, 6.322], [7.917, 6.708, 7.111], [6.611, 4.036, 5.906], [5.932, 5.438, 1.098], [5.041, 2.408, 1.061], [2.234, 6.246, 1.372], [10.339, 7.144, 8.462], [0.382, 3.849, 1.914], [8.789, 2.945, 3.847], [1.178, 0.56, 2.767], [1.244, 1.356, 7.956], [5.271, 7.864, 5.558], [10.471, 8.81, 2.856], [9.654, 5.26, 5.583], [5.233, 6.366, 7.77], [5.354, 0.163, 4.927], [0.003, 7.678, 0.52], [4.489, 4.516, 9.811], [2.865, 9.971, 4.675], [5.938, 2.864, 8.276], [2.126, 0.854, 0.188], [8.156, 3.634, 1.374], [9.494, 7.784, 5.24], [6.785, 1.599, 2.73], [6.535, 4.146, 3.263], [8.135, 6.837, 1.828], [9.308, 5.159, 10.313], [7.64, 8.953, 3.718], [4.572, 10.161, 10.098], [4.512, 7.474, 10.418], [3.399, 4.182, 2.087]], "Sc": [[0.178, 4.305, 3.958], [1.927, 2.787, 6.422]], "Si": [[9.902, 8.223, 9.659], [8.64, 6.526, 5.624], [7.574, 3.004, 2.777], [9.222, 1.796, 5.056], [6.3, 4.934, 4.664], [4.448, 3.317, 8.576], [5.144, 1.594, 2.587], [10.211, 10.469, 2.781], [3.958, 0.234, 5.698]]}}, "structure_relaxed_by_dft": {"cubic_cell_side_angstrom": 10.518, "positions_angstrom": {"Al": [[7.021, 9.356, 9.727], [7.947, 0.151, 7.335], [9.314, 0.586, 10.191], [9.788, 3.625, 0.525], [3.94, 1.122, 0.254], [0.479, 10.297, 7.67], [3.615, 3.961, 3.86], [1.609, 9.704, 0.054], [8.625, 5.872, 8.68], [7.659, 5.436, 0.702], [4.196, 9.227, 8.655], [9.765, 7.338, 2.105], [1.681, 7.444, 2.662], [7.232, 3.155, 7.211], [5.391, 6.124, 9.612], [8.831, 9.374, 5.134], [2.132, 4.716, 8.712], [1.576, 7.493, 8.002], [4.027, 5.671, 6.636], [4.714, 9.059, 1.253], [1.467, 2.045, 9.586], [2.546, 8.476, 5.731], [4.425, 7.11, 4.094], [1.862, 4.54, 1.285], [6.098, 9.144, 4.564], [4.81, 4.157, 1.023], [2.68, 10.224, 2.815], [2.771, 7.338, 0.112], [6.318, 7.712, 7.053], [6.954, 8.11, 2.3], [9.943, 4.0, 6.803]], "N": [[7.834, 0.354, 9.129], [2.509, 8.798, 1.47], [0.063, 9.791, 9.478], [10.467, 2.699, 5.667], [4.604, 5.355, 4.733], [5.231, 8.169, 2.911], [3.43, 4.137, 7.485], [9.398, 0.355, 4.22], [4.247, 0.28, 2.057]], "O": [[0.846, 4.281, 7.678], [3.582, 2.131, 9.287], [7.351, 6.192, 4.629], [3.804, 9.643, 6.937], [9.401, 0.227, 1.399], [2.5, 8.702, 9.238], [2.726, 6.927, 6.701], [4.453, 2.467, 3.727], [0.287, 6.275, 3.047], [7.099, 5.834, 9.546], [10.187, 2.173, 10.111], [6.542, 9.073, 0.875], [8.302, 8.102, 9.571], [1.75, 3.778, 10.183], [5.907, 8.739, 8.445], [2.04, 4.0, 4.588], [2.208, 6.331, 9.245], [8.567, 4.158, 7.857], [2.666, 7.495, 4.153], [9.532, 10.208, 6.749], [1.278, 8.915, 6.89], [3.473, 1.655, 6.134], [7.258, 9.33, 6.226], [7.978, 1.728, 6.31], [7.903, 6.705, 7.105], [6.605, 4.041, 5.914], [5.927, 5.438, 1.104], [5.036, 2.412, 1.059], [2.216, 6.247, 1.378], [10.327, 7.126, 8.448], [0.382, 3.838, 1.914], [8.791, 2.939, 3.838], [1.183, 0.578, 2.778], [1.248, 1.356, 7.952], [5.27, 7.85, 5.55], [10.504, 8.787, 2.857], [9.644, 5.249, 5.583], [5.221, 6.362, 7.765], [5.355, 0.16, 4.906], [10.504, 7.672, 0.523], [4.487, 4.512, 9.802], [2.867, 9.961, 4.66], [5.929, 2.834, 8.269], [2.122, 0.85, 0.194], [8.151, 3.63, 1.367], [9.494, 7.781, 5.245], [6.785, 1.592, 2.721], [6.533, 4.139, 3.264], [8.117, 6.827, 1.823], [9.302, 5.157, 10.302], [7.64, 8.931, 3.712], [4.554, 10.148, 10.091], [4.512, 7.464, 10.417], [3.393, 4.183, 2.087]], "Sc": [[0.177, 4.301, 3.953], [1.935, 2.79, 6.408]], "Si": [[9.887, 8.211, 9.645], [8.634, 6.52, 5.619], [7.571, 2.999, 2.772], [9.217, 1.787, 5.053], [6.29, 4.93, 4.665], [4.444, 3.31, 8.571], [5.142, 1.589, 2.588], [10.213, 10.452, 2.782], [3.96, 0.233, 5.685]]}}, "run_times": ["melt and quench on the learned potential PET-MAD-S 1.6 (with VASP's single points, to correct its pressure), 6 runs (95 to 105 atoms): 3,509 to 6,999 s each on 4 vCPUs (AMD EPYC, Intel Xeon).", "r²SCAN+rVV10 relaxation in VASP, 6 runs (95 to 105 atoms): 156 to 307 s each on 16 vCPUs (AMD EPYC, Intel Xeon).", "r²SCAN response to a field in VASP, 4 runs (100 to 105 atoms): 523 to 1,271 s each on 16 vCPUs (AMD EPYC, Intel Xeon).", "r²SCAN+rVV10 force constants in VASP, 4 runs (100 to 105 atoms): 358 to 584 s each on 16 vCPUs (AMD EPYC, Intel Xeon).", "r²SCAN+rVV10 elastic constants in VASP, 6 runs (95 to 105 atoms): 557 to 1,010 s each on 16 vCPUs (AMD EPYC, Intel Xeon).", "HSE06 levels in VASP, 4 runs (100 to 105 atoms): 58 to 141 s each on 16 vCPUs (AMD EPYC, Intel Xeon).", "r²SCAN optical spectrum in VASP, 4 runs (100 to 105 atoms): 397 to 667 s each on 16 vCPUs (AMD EPYC)."]}